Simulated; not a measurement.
{"formula": "CaMoO4", "space_group": "I4_1/amd", "property": "lattice thermal conductivity", "of": {"temperature_K": 300}, "method": {"name": "the phonons' Boltzmann equation with three-phonon, four-phonon and isotope scattering, and wave-like tunnelling between branches, on forces from r²SCAN", "program": "The DFT code, phono3py 4.13 and FourPhonon 1.3, with our own scripts for the force constants", "known_error": "In our test of r²SCAN near 300 K on 7 crystals with such strongly damped phonons, it was typically a factor of 1.4 from the measured value, and mostly too low."}, "notes": ["The crystal is taken as perfectly ordered, and any mixing of its elements on one kind of site, as in a solid solution, would usually lower the conductivity, and greatly if their masses differ widely.", "The conductivity is a mean over directions, for the perfect lattice as it is at 0 K, whether or not that survives to this temperature.", "The force constants were fitted to the forces in 76 randomly displaced supercells, with Born charges found by perturbation theory with r²SCAN.", "The strongest bonds set the cubic forces' share, which says little of a loosely held atom.", "The carriers' medians are weighted by the heat that each mode carries, and that of the free path needn't be the product of the other two. These medians follow whichever modes still carry the heat, so more scattering can raise them.", "Branches are counted from the lowest at each wavevector.", "The phonons' mesh has 686 wavevectors, and a listed mode's share of the heat is that of all its equivalent wavevectors together. The modes nearest Γ also stand for the longer waves that the mesh misses, so their shares, and those of the lowest frequencies, depend on the mesh. The four-phonon rates are sampled at random, so the lifetime and share of a mode that is scattered mostly that way can be far off.", "Tunnelling between branches is in the conductivity, and is left out of the shares of the heat and of the medians.", "Wavevectors q are in the reciprocal axes of the conventional cell.", "The remaining notes are on the crystal's structure and ground state.", "In a wide-gap oxide of Ti, V, Nb, Ta, Mo or W, the gap in r²SCAN is typically 0 to 15% below the measured edge of absorption, by our tests."], "caution": "Some of these results are doubtful; see the notes after them.", "values": {"conductivity_W_per_m_K": 2.7, "conductivity_by_axis_W_per_m_K": {"a": 2.9, "b": 2.9, "c": 2.3}, "isotopically_pure_conductivity_W_per_m_K": 2.7, "conductivity_in_100_nm_grains_W_per_m_K": 2.3, "conductivity_by_axis_within_one_100_nm_grain_W_per_m_K": {"a": 2.5, "b": 2.5, "c": 1.9}, "frequency_below_which_heat_is_carried_in_100_nm_grains_cm-1": {"50%": 67, "90%": 232}, "percent_of_heat_by_the_lowest_three_branches_in_100_nm_grains": 61, "lattice_thermal_diffusivity_mm2_per_s": 1.3, "isochoric_heat_capacity_MJ_per_m3_K": 2.12, "heat_carriers": {"median_free_path_nm": 11, "median_speed_km_per_s": 2.7, "median_lifetime_ps": 3.5, "percent_of_heat_capacity_that_carries_half_the_heat": 1.6}, "frequency_below_which_heat_is_carried_cm-1": {"50%": 60, "90%": 223}, "percent_of_heat_by_frequency_cm-1": {"0 to 50": 35, "50 to 100": 34, "100 to 150": 15, "150 to 200": 3, "200 to 250": 6, "250 to 300": 1, "300 to 350": 2, "over 350": 3}, "percent_of_heat_by_branch": {"1": 28, "2": 22, "3": 17, "4": 2, "5": 2, "6": 3, "7 to 36": 26}, "modes_that_carry_the_most_heat": [{"branch": 3, "at": "q = (1/7, 0, 0)", "equivalent_wavevectors": 4, "frequency_cm-1": 40, "speed_km_per_s": 6.0, "lifetime_ps": 11, "percent_of_heat": 3.9}, {"branch": 3, "at": "q = (1/7, 0, 1/7)", "equivalent_wavevectors": 8, "frequency_cm-1": 56, "speed_km_per_s": 5.5, "lifetime_ps": 5.2, "percent_of_heat": 3.0}, {"branch": 2, "at": "q = (1/7, 0, 0)", "equivalent_wavevectors": 4, "frequency_cm-1": 17, "speed_km_per_s": 2.7, "lifetime_ps": 34, "percent_of_heat": 2.6}, {"branch": 1, "at": "q = (1/7, 0, 0)", "equivalent_wavevectors": 4, "frequency_cm-1": 11, "speed_km_per_s": 1.7, "lifetime_ps": 84, "percent_of_heat": 2.5}, {"branch": 1, "at": "q = (1/7, 0, 1/7)", "equivalent_wavevectors": 8, "frequency_cm-1": 23, "speed_km_per_s": 2.4, "lifetime_ps": 20, "percent_of_heat": 2.3}, {"branch": 3, "at": "q = (1/7, 1/7, 0)", "equivalent_wavevectors": 4, "frequency_cm-1": 47, "speed_km_per_s": 4.9, "lifetime_ps": 10, "percent_of_heat": 2.3}, {"branch": 2, "at": "q = (2/7, 1/7, 0)", "equivalent_wavevectors": 8, "frequency_cm-1": 43, "speed_km_per_s": 4.5, "lifetime_ps": 7.1, "percent_of_heat": 2.1}, {"branch": 2, "at": "q = (1/7, 0, 1/7)", "equivalent_wavevectors": 8, "frequency_cm-1": 36, "speed_km_per_s": 3.6, "lifetime_ps": 7.6, "percent_of_heat": 2.0}], "heat_capacity_weighted_anharmonic_linewidth_percent_of_frequency": 5.1, "cubic_forces_at_classical_thermal_displacements_percent_of_harmonic": 14, "four_phonon_percent_of_heat_carrying_phonons_scattering": 19, "tunnelling_percent_of_conductivity": 16}, "measured": ["Measured on CaMoO4 (I41/a): thermal conductivity 3.97 W/(m K) (298 K).", "Measured on CaMoO4 (I41/a): thermal conductivity 3.95 W/(m K) (in the basal plane, 295 K, quoted from Flournoy and Brixner 1965).", "Measured on CaMoO4 (I41/a): thermal conductivity 3.82 W/(m K) (along c, 295 K, quoted from Flournoy and Brixner 1965).", "Measured on CaMoO4 (tetragonal, I41/a): thermal conductivity 3.8 W/(m K) (along c, 300 K).", "Measured on CaMoO4 (scheelite, I41/a): thermal conductivity 0.04 W/(cm K) (single crystal)."], "structure": {"origin_choice": 2, "cell": {"a": 7.358, "c": 6.599}, "sites": [["Ca", "4a", 0, 0.75, 0.125], ["Mo", "4b", 0, 0.25, 0.375], ["O", "16h", 0, 0.0615, 0.2095]], "relaxed_in": "r²SCAN", "starting_structure": "a guess, made by putting other elements into another crystal's structure, and relaxing or resizing it with learned potentials"}, "ground_state": {"method": "r²SCAN", "program": "dft", "energy_above_hull_meV_per_atom": 43, "magnetic_order": "none"}, "notes_on_the_results": {"notes": ["The conductivity would be 26% higher without four-phonon scattering, and 1% lower in the relaxation-time approximation.", "Our own correction for the longest sound waves, which phono3py's mesh samples poorly, gives 9% of the conductivity.", "The grains' walls are taken to scatter every phonon. The conductivity in grains includes 0.44 W/(m K) of tunnelling, which was calculated again with the walls' scattering added to the modes' widths. The values by axis within one grain include tunnelling.", "Tunnelling isn't calculated again for the mean values without four-phonon scattering and with one isotope of each element, but is held at 0.44 W/(m K).", "By the fitted force constants, the lowest optical mode at Γ is 67 cm⁻¹, moving the atoms mostly perpendicular to c, with 100% of its kinetic energy on O; and the lowest mode of the waves that double the cell, at the zone-boundary point q = (0, 0, 1), is 53 cm⁻¹, moving the atoms mostly perpendicular to c, with 52% of its kinetic energy on Mo, 29% on O and 19% on Ca. A mode can be low because its atoms are heavy, so these shares needn't show which atom is held most loosely.", "At 300 K its phonons are strongly damped. Heat then also shifts their frequencies, which is left out, and can change the value by a third or more.", "A separate calculation of its harmonic spectrum, by frozen waves, found no imaginary mode at its own wavevectors.", "The remaining notes are on the crystal's structure and ground state.", "The crystal lies 43 meV per atom above another structure of this formula, a measured one (COD 1570754) in space group I4_1/a."]}, "run_times": {"this_property": ["Drawing of randomly displaced supercells: 2 s on 4 vCPUs (AMD EPYC).", "r²SCAN single point, 58 runs: from 8 s (36 atoms, 4 k-points) to 19 s (60 atoms, 4 k-points) on 4 vCPUs (AMD EPYC), summing to 14 min.", "r²SCAN single point, 22 runs: from 7 s (48 atoms, 2×2×2 k-mesh) to 36 s (60 atoms, 9 k-points) on 16 vCPUs (AMD EPYC), summing to 4.0 min.", "r²SCAN DFPT permittivity and Born charges with their ground state (12 atoms, 45 k-points, further k-points of its own for the field's response): 15 s on 4 vCPUs (AMD EPYC).", "phono3py and FourPhonon, phonon Boltzmann transport with three-phonon scattering and randomly sampled four-phonon processes, after a fit of force constants to given forces (12 atoms, 686 three-phonon q-points): 7.2 min on 16 vCPUs (AMD EPYC).", "Together these used 3.9 vCPU-hours."]}}